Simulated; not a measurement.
{"formula": "Zr2TiNi2Pd2As4", "space_group": "Pm", "property": "relaxed structure and formation energy", "method": {"name": "r²SCAN", "program": "dft", "known_error": "On compounds other than oxides and halides in our tests, it missed measured formation enthalpies by 0.06 eV per atom and volumes by 1.6% on average. Its competing phases and elements may have used any of our builds. Put on one zero, their energies agreed within 0.13 meV per atom in nine of ten, but about one magnetic run in fifty ended in another state."}, "notes": ["A learned potential took the relaxation's first steps, and DFT finished it. No distortion of lower symmetry was looked for, except any that an order of spins or orbitals brings, so the crystal may be unstable against one.", "The hull is built from a list of measured and predicted phases of these elements, in the same method. Most of those were relaxed by a learned potential and then loosely by DFT, which in a few left the potential's cell as it was.", "In our tests the cohesive energies of 22 transition metals missed by 0.4 eV per atom on average, and a compound carries its elements' errors in proportion.", "The states at the Fermi level are averaged over about 0.1 eV.", "A label such as Zr1 counts that element's sites, in the structure's order.", "The formation energy is relative to ω-Zr (lower in r²SCAN than its usual form), ω-Ti (lower in r²SCAN than its usual form), ferromagnetic fcc Ni, fcc Pd (ferromagnetic in r²SCAN, unlike the real metal; the moments lower that metal by about 10 meV per Pd atom) and black As (not its usual form).", "Our list of phases has no other structure of this formula, so none was compared."], "structure": {"cell": {"a": 6.587, "b": 3.814, "c": 7.325, "beta": 90.66}, "sites": [["Zr", "1a", 0, 0, 0], ["Zr", "1a", 0.4922, 0, 0.8594], ["Ti", "1b", 0.5562, 0.5, 0.4765], ["Ni", "1a", 0.4088, 0, 0.2288], ["Ni", "1b", 0.6492, 0.5, 0.1174], ["Pd", "1a", 0.8868, 0, 0.6038], ["Pd", "1b", 0.1837, 0.5, 0.7308], ["As", "1a", 0.2864, 0, 0.5251], ["As", "1a", 0.7695, 0, 0.287], ["As", "1b", 0.2823, 0.5, 0.08], ["As", "1b", 0.7766, 0.5, 0.8048]], "relaxed_in": "r²SCAN", "before_relaxation": {"source": "a calculated one from the Open Quantum Materials Database", "space_group": "Pm", "cell": {"a": 6.562, "b": 3.844, "c": 7.409, "beta": 90.33}, "sites": [["Zr", "1a", 0, 0, 0], ["Zr", "1a", 0.4918, 0, 0.8596], ["Ti", "1b", 0.5573, 0.5, 0.4811], ["Ni", "1a", 0.4089, 0, 0.2314], ["Ni", "1b", 0.6538, 0.5, 0.1196], ["Pd", "1a", 0.8857, 0, 0.6051], ["Pd", "1b", 0.1826, 0.5, 0.731], ["As", "1a", 0.2834, 0, 0.5263], ["As", "1a", 0.7735, 0, 0.2905], ["As", "1b", 0.282, 0.5, 0.0829], ["As", "1b", 0.7778, 0.5, 0.8062]]}}, "values": {"formation_energy_eV_per_atom": -0.84, "energy_above_hull_meV_per_atom": 31, "cohesive_energy_eV_per_atom": 4.94, "band_gap_eV": 0.0, "states_at_fermi_level_per_eV_per_atom": 0.17, "unenhanced_sommerfeld_coefficient_mJ_per_K2_per_mol_of_atoms": 0.39, "density_g_per_cm3": 7.76, "volume_Å3_per_atom": 16.73, "magnetic_order": "none", "dimensions_of_bonding": 3, "is_polar": true, "nearest_neighbours_Å": {"Ni–As": 2.32, "Pd–As": 2.44, "Zr–As": 2.61, "Ti–As": 2.63}, "neighbours": {"Zr1": "5 As (1 at 2.61, 2 at 2.72 and 2 at 2.79 Å), 3 Pd (1 at 2.99 and 2 at 3.01 Å), 3 Ni (2 at 3.12 and 1 at 3.16 Å) and 2 Zr at 3.41 and 3.49 Å", "Zr2": "5 As (2 at 2.71, 1 at 2.79 and 2 at 2.87 Å), 3 Ni (1 at 2.77 and 2 at 2.87 Å), 3 Pd (2 at 2.93 and 1 at 3.22 Å), 2 Zr at 3.41 and 3.49 Å and 2 Ti at 3.42 Å [1 more As at 3.61 Å]", "Ti": "5 As (2 at 2.63, 2 at 2.75 and 1 at 2.79 Å), 3 Ni (1 at 2.71 and 2 at 2.80 Å), 3 Pd (2 at 3.03 and 1 at 3.10 Å) and 2 Zr at 3.42 Å [1 more As at 3.40 Å]", "Ni1": "4 As (1 at 2.32, 2 at 2.34 and 1 at 2.41 Å), 2 Ni at 2.62 Å, 2 Zr at 2.77 and 3.16 Å and 2 Ti at 2.80 Å [NiAs₄ tetrahedron, angles 101 to 115°]", "Ni2": "4 As (2 at 2.41, 1 at 2.43 and 1 at 2.45 Å), 2 Ni at 2.62 Å, 1 Ti at 2.71 Å and 4 Zr (2 at 2.87 and 2 at 3.12 Å) [NiAs₄ tetrahedron, angles 104 to 112°]", "Pd1": "4 As (1 at 2.44, 2 at 2.52 and 1 at 2.70 Å), 2 Pd at 2.88 Å, 2 Zr at 2.99 and 3.22 Å and 2 Ti at 3.03 Å [PdAs₄ tetrahedron, uneven bonds, angles 96 to 118°]", "Pd2": "4 As (2 at 2.53, 1 at 2.63 and 1 at 2.74 Å), 2 Pd at 2.88 Å, 4 Zr (2 at 2.93 and 2 at 3.01 Å) and 1 Ti at 3.10 Å [PdAs₄ tetrahedron, angles 92 to 121°]", "As1": "1 Ni at 2.32 Å, 3 Pd (2 at 2.53 and 1 at 2.70 Å), 2 Ti at 2.63 Å and 1 Zr at 2.79 Å", "As2": "3 Ni at 2.41 Å, 1 Pd at 2.44 Å, 1 Zr at 2.61 Å and 2 Ti at 2.75 Å", "As3": "3 Ni (2 at 2.34 and 1 at 2.43 Å), 1 Pd at 2.63 Å and 4 Zr (2 at 2.72 and 2 at 2.87 Å)", "As4": "1 Ni at 2.45 Å, 3 Pd (2 at 2.52 and 1 at 2.74 Å), 4 Zr (2 at 2.71 and 2 at 2.79 Å) and 1 Ti at 2.79 Å"}, "shortest_distances_of_other_pairs_Å": {"Ti–Ti": 3.81}, "lowest_mixture_of_other_formulas": [{"formula": "Zr3Pd4As4", "space_group": "Pm", "share_of_atoms": 0.485, "formation_energy_eV_per_atom": -0.934, "structure_is_from": "OQMD"}, {"formula": "Ti3Ni4As4", "space_group": "Pm", "share_of_atoms": 0.333, "formation_energy_eV_per_atom": -0.76, "structure_is_from": "OQMD"}, {"formula": "Zr2Ni3As3", "space_group": "Pnma", "share_of_atoms": 0.147, "formation_energy_eV_per_atom": -0.861, "structure_is_from": "OQMD"}, {"formula": "Zr2NiAs2", "space_group": "P6_3/mmc", "share_of_atoms": 0.028, "formation_energy_eV_per_atom": -1.142, "structure_is_from": "the Materials Project"}, {"formula": "ZrPd3", "space_group": "P6_3/mmc", "share_of_atoms": 0.007, "formation_energy_eV_per_atom": -0.847, "structure_is_from": "the Materials Project"}], "energy_above_that_mixture_meV_per_atom": 31}, "notes_on_the_results": {"notes": ["Through its 5 As, Zr1 shares edges with 4 Zr, 3 Ni and 3 Pd, and corners with 4 Zr (Zr–As–Zr 133 to 140°), 4 Ti, 5 Ni and 3 Pd. Through its 5 As, Zr2 shares edges with 4 Zr, 2 Ti, 3 Ni and 3 Pd, and corners with 4 Zr (Zr–As–Zr 133 to 140°), 3 Ni and 5 Pd. Through its 5 As, Ti shares edges with 2 Zr, 2 Ti, 3 Ni and 3 Pd, and corners with 4 Zr, 3 Ni and 5 Pd. Through its 4 As, Ni1 shares edges with 2 Zr, 2 Ti and 2 Ni, and corners with 6 Zr, 2 Ni (Ni–As–Ni 109°) and 6 Pd. Through its 4 As, Ni2 shares edges with 4 Zr, 1 Ti and 2 Ni, and corners with 2 Zr, 3 Ti, 2 Ni (Ni–As–Ni 105°) and 6 Pd. Through its 4 As, Pd1 shares edges with 2 Zr, 2 Ti and 2 Pd, and corners with 6 Zr, 2 Ti, 6 Ni and 2 Pd (Pd–As–Pd 98°). Through its 4 As, Pd2 shares edges with 4 Zr, 1 Ti and 2 Pd, and corners with 2 Zr, 3 Ti, 6 Ni and 2 Pd (Pd–As–Pd 98°).", "No lower state came from starting with parallel or opposed spins.", "It has no gap, as the valence and conduction bands overlap, by at least 0.30 eV."]}, "run_times": {"relaxation_and_ground_state": ["The learned potential PET-OMat, first guess at the structure, which DFT may not use (11 atoms): 12 s on 4 vCPUs (AMD EPYC).", "r²SCAN single point, 4 runs (11 atoms): from 28 s (168 k-points, light settings) to 35 s (192 k-points, light settings) on 4 vCPUs (Intel Xeon), summing to 2.2 min.", "r²SCAN single point, 8 runs: from 8 s (11 atoms, 168 k-points, spin-polarised, light settings) to 46 s (22 atoms, 96 k-points, spin-polarised, light settings) on 16 vCPUs, summing to 3.9 min.", "r²SCAN relaxation (11 atoms, 210 k-points, 6 steps): 15 s on 16 vCPUs (AMD EPYC).", "r²SCAN single point with band energies, 4 runs (11 atoms, 240 k-points): from 10 s (bands at 54 k-points) to 35 s (bands at 1,110 k-points) on 16 vCPUs, summing to 89 s.", "Together these used 99 vCPU-minutes."]}}